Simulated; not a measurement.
{"formula": "Sr3Sn4Bi", "space_group": "I4/mcm", "property": "electric field gradients and quadrupole couplings", "method": {"name": "r²SCAN", "program": "dft", "known_error": "In our tests on 74 crystals, 83 quadrupole couplings of various elements lay typically 10% from the measured ones, and within 25% four times in five, though small ones can be far off."}, "notes": ["The gradients are for atoms at rest. Vzz is the tensor's principal value of largest size. A coupling is the size of eQVzz/h, for the isotope's tabulated quadrupole moment Q (Stone, IAEA, INDC(NDS)-0833, 2021, and for Bi arXiv:2503.19488). A site's number counts its element's sites in the structure's order. The gradients are calculated with harder PAW data than usual, which can change the gradients at elements other than Bi by about a tenth.", "Spin–orbit coupling is left out, which can move the gradients at and beside Sn and Bi. In our tests it moved some heavy elements' by next to nothing, and Bi's in Bi₂Se₃ by over half."], "caution": "Some of these results are doubtful; see the notes after them.", "structure": {"cell": {"a": 8.999, "c": 12.874}, "sites": [["Sr", "4a", 0, 0, 0.25], ["Sr", "8h", 0.1644, 0.6644, 0], ["Sn", "16l", 0.1437, 0.6437, 0.3073], ["Bi", "4c", 0, 0, 0]], "relaxed_in": "r²SCAN", "starting_structure": "a calculated one from the Materials Project"}, "values": {"sites": {"Sr1": {"Vzz_1e21_V_per_m2": -4.85, "asymmetry": 0.0, "isotope": "87Sr", "quadrupole_coupling_size_MHz": 35.7, "highest_NQR_line_MHz": 5.96}, "Sr2": {"Vzz_1e21_V_per_m2": -4.45, "asymmetry": 0.11, "isotope": "87Sr", "quadrupole_coupling_size_MHz": 32.8, "highest_NQR_line_MHz": 5.46}, "Sn": {"Vzz_1e21_V_per_m2": 5.69, "asymmetry": 0.08}, "Bi": {"Vzz_1e21_V_per_m2": 7.78, "asymmetry": 0.0, "Vzz_axis": "along c (towards a neighbouring Sr)", "isotope": "209Bi", "quadrupole_coupling_size_MHz": 79.4, "highest_NQR_line_MHz": 13.2}}}, "ground_state": {"method": "r²SCAN", "program": "dft", "energy_above_hull_meV_per_atom": 13, "magnetic_order": "none"}, "notes_on_the_results": {"notes": ["At Bi, a coarser mesh of k-points changes the gradient by 15%.", "By Löwdin's projections, Bi's p orbital along the axis of Vzz holds 1.22 electrons, and the two across it 1.27 each on average. These counts move charge from anions to cations, so they compare only between sites with like neighbours, and to about 0.03 electron. In our tests an imbalance of under 0.2 electron followed the gradient poorly.", "At Sr1, Sr2 and Sn, a coarser mesh of k-points may change the gradient by up to a quarter, or by 0.04 × 10²¹ V/m² where it is small."]}, "run_times": {"this_property": ["r²SCAN single point with electric field gradients, 2 runs (16 atoms, 800 eV cutoff): 33 s (200 k-points) and 37 s (7×7×7 k-mesh) on 16 vCPUs (AMD EPYC).", "r²SCAN single point (16 atoms, 200 k-points): 16 s on 16 vCPUs (AMD EPYC).", "Together these used 23 vCPU-minutes."]}}